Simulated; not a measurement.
{"formula": "ScRh2IrB", "space_group": "P4/mmm", "property": "relaxed structure and formation energy", "method": {"name": "r²SCAN", "program": "our DFT code", "known_error": "On alloys and other crystals with few anions or none in our tests, it missed measured formation enthalpies by 0.05 eV per atom and volumes by 1.5% on average. Its competing phases and elements may have used any of our builds. Put on one zero, their energies agreed within 0.13 meV per atom in nine of ten, but about one magnetic run in fifty ended in another state."}, "notes": ["A learned potential took the relaxation's first steps, and DFT finished it. No distortion of lower symmetry was looked for, except any that an order of spins or orbitals brings, so the crystal may be unstable against one.", "The values with spin–orbit coupling rest on a further run, with no atom moved. All the others leave it out. In our tests on six compounds, our DFT code and VASP differed by 0.01 eV per atom on average in the coupling's effect on the formation energy.", "The hull is built from a list of measured and predicted phases of these elements, in the same method. Most of those were relaxed by a learned potential and then loosely by DFT, which in a few left the potential's cell as it was.", "In our tests the cohesive energies of 22 transition metals missed by 0.4 eV per atom on average, and a compound carries its elements' errors in proportion.", "The states at the Fermi level are averaged over about 0.1 eV.", "The formation energy is relative to hcp Sc (ferromagnetic in r²SCAN, unlike the real metal; the moments lower that metal by about 40 meV per Sc atom), fcc Rh, fcc Ir and α-rhombohedral B.", "Our list of phases has no other structure of this formula, so none was compared."], "values": {"formation_energy_eV_per_atom": -0.784, "energy_above_hull_meV_per_atom": 18, "cohesive_energy_eV_per_atom": 6.43, "band_gap_eV": 0.0, "states_at_fermi_level_per_eV_per_atom": 0.59, "unenhanced_sommerfeld_coefficient_mJ_per_K2_per_mol_of_atoms": 1.4, "density_g_per_cm3": 10.93, "volume_Å3_per_atom": 13.78, "magnetic_order": "none", "formation_energy_with_spin_orbit_eV_per_atom": -0.773, "band_gap_with_spin_orbit_eV": 0.0, "states_at_fermi_level_with_spin_orbit_per_eV_per_atom": 0.6, "dimensions_of_bonding": 3, "is_polar": false, "nearest_neighbours_Å": {"Ir–B": 2.05, "Rh–B": 2.05, "Sc–Rh": 2.9}, "neighbours": {"Sc": "8 Rh at 2.90 Å and 4 Ir at 2.90 Å [cuboctahedron]", "Rh": "2 B at 2.05 Å (180° apart), 4 Sc at 2.90 Å, 4 Ir at 2.90 Å and 4 Rh at 2.90 Å", "Ir": "2 B at 2.05 Å (180° apart), 8 Rh at 2.90 Å and 4 Sc at 2.90 Å", "B": "2 Ir at 2.05 Å and 4 Rh at 2.05 Å [BIr₂Rh₄ octahedron]"}, "lowest_mixture_of_other_formulas": [{"formula": "ScRh3B", "space_group": "Pm-3m", "share_of_atoms": 0.455, "formation_energy_eV_per_atom": -0.801, "structure_is_from": "the Materials Project"}, {"formula": "Sc2Rh3Ir3B", "space_group": "R3m", "share_of_atoms": 0.327, "formation_energy_eV_per_atom": -0.825, "structure_is_from": "our own calculations"}, {"formula": "Sc2Ir5B3", "space_group": "P4/mbm", "share_of_atoms": 0.182, "formation_energy_eV_per_atom": -0.839, "structure_is_from": "our own calculations"}, {"formula": "RhB", "space_group": "P6_3/mmc", "share_of_atoms": 0.036, "formation_energy_eV_per_atom": -0.435, "structure_is_from": "the Materials Project"}], "energy_above_that_mixture_meV_per_atom": 18}, "structure": {"cell": {"a": 4.101, "c": 4.098}, "sites": [["Sc", "1a", 0, 0, 0], ["Rh", "2e", 0, 0.5, 0.5], ["Ir", "1c", 0.5, 0.5, 0], ["B", "1d", 0.5, 0.5, 0.5]], "relaxed_in": "r²SCAN", "before_relaxation": {"source": "a calculated one from the Alexandria database", "space_group": "P4/mmm", "cell": {"a": 4.136, "c": 4.133}, "sites": [["Sc", "1a", 0, 0, 0], ["Rh", "2e", 0, 0.5, 0.5], ["Ir", "1c", 0.5, 0.5, 0], ["B", "1d", 0.5, 0.5, 0.5]]}}, "notes_on_the_results": {"notes": ["No lower state came from starting with parallel or opposed spins."]}, "run_times": {"relaxation_and_ground_state": ["The learned potential PET-MAD, first guess at the structure, which DFT may not use (5 atoms): 10 s on 4 vCPUs (AMD EPYC).", "Our DFT code, r²SCAN single point, 11 runs: from 5 s (5 atoms, 128 k-points, spin-polarised) to 20 s (10 atoms, 216 k-points, spin-polarised, light settings) on 4 vCPUs (AMD EPYC), summing to 1.9 min.", "Our DFT code, r²SCAN relaxation (5 atoms, 588 k-points, 4 steps): 11 s on 4 vCPUs (AMD EPYC).", "Our DFT code, r²SCAN single point with band energies (5 atoms, 600 k-points, bands at 283 k-points): 11 s on 4 vCPUs (AMD EPYC).", "Our DFT code, r²SCAN single point with density of states (5 atoms, 250 k-points, 2,000-point k-mesh for the density of states): 8 s on 4 vCPUs (AMD EPYC).", "Our DFT code, r²SCAN+SOC single point with density of states (5 atoms, 250 k-points, 2,000-point k-mesh for the density of states): 12 s on 16 vCPUs (AMD EPYC).", "Together these used 13 vCPU-minutes."]}}